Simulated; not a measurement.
{"formula": "Sr2PdTiO6", "space_group": "I4/m", "property": "Seebeck coefficient against doping and temperature", "of": {"carriers": "holes"}, "method": {"name": "Boltzmann equation at a constant relaxation time, on HSE06's bands with spin–orbit coupling, as our own script fitted them to its levels and r²SCAN's", "program": "The DFT code and BoltzTraP2 26.3.1", "known_error": "In our tests on 16 doped crystals with gaps under 1 eV in r²SCAN, it missed 66 measured coefficients by 20 μV/K in the median, and nine in ten by under 70."}, "notes": ["BoltzTraP2 interpolated the bands from 485 k-points that symmetry leaves distinct, and misses further points near the edges by about 1 meV.", "Each mass is that of one parabolic band with as many holes and the same conductivity or Seebeck coefficient.", "The values without an axis are for grains of all orientations side by side.", "While one sign of carrier conducts, the coefficient depends on how the relaxation time changes with energy, and not on its length. The second set of values has scattering in proportion to the density of states, which in doped crystals missed measurements by more, nearly always falling short, and sometimes had the wrong sign.", "Doping only moves the Fermi level in the static crystal's bands, which is crude at 10²¹ per cm³. Phonon drag and polarons are left out, and whether the crystal can be so doped or so heated isn't calculated."], "caution": "Some of these results are doubtful; see the notes after them.", "structure": {"cell": {"a": 5.511, "c": 7.886}, "sites": [["Sr", "4d", 0, 0.5, 0.25], ["Pd", "2a", 0, 0, 0], ["Ti", "2b", 0, 0, 0.5], ["O", "4e", 0, 0, 0.2524], ["O", "8h", 0.2202, 0.2856, 0]], "relaxed_in": "r²SCAN", "starting_structure": "a calculated one, made by putting other elements into a structure from the Materials Project or the Crystallography Open Database and relaxing it with the learned potential PET-OMat"}, "values": {"net_doping_per_cm3": [1e+18, 1e+19, 1e+20, 1e+21], "seebeck_coefficient_microvolt_per_K": {"300 K": [753, 555, 360, 181], "600 K": [854, 656, 458, 265], "900 K": [899, 701, 502, 306]}, "seebeck_coefficient_with_scattering_by_density_of_states_microvolt_per_K": {"300 K": [638, 440, 253, 120], "600 K": [786, 588, 392, 213], "900 K": [853, 655, 457, 266]}, "seebeck_coefficient_by_axis_microvolt_per_K": {"a": {"300 K": [760, 562, 368, 194], "600 K": [864, 665, 468, 273], "900 K": [903, 705, 506, 309]}, "c": {"300 K": [744, 546, 350, 164], "600 K": [840, 642, 444, 252], "900 K": [892, 694, 496, 301]}}, "conductivity_over_relaxation_time_1e18_per_ohm_m_s": {"300 K": [0.0083, 0.083, 0.82, 7.8], "600 K": [0.0076, 0.076, 0.76, 7.5], "900 K": [0.0074, 0.074, 0.73, 7.3]}, "conductivity_over_relaxation_time_by_axis_1e18_per_ohm_m_s": {"a": {"300 K": [0.0067, 0.067, 0.67, 6.5], "600 K": [0.0067, 0.067, 0.67, 6.8], "900 K": [0.0067, 0.067, 0.67, 6.7]}, "c": {"300 K": [0.011, 0.11, 1.1, 10], "600 K": [0.0093, 0.093, 0.93, 9.0], "900 K": [0.0086, 0.086, 0.86, 8.4]}}, "fermi_level_below_the_valence_band_top_eV": {"300 K": [-0.15, -0.09, -0.03, 0.05], "600 K": [-0.37, -0.25, -0.13, 0.0], "900 K": [-0.61, -0.43, -0.25, -0.06]}, "conductivity_mass_in_electron_masses": {"300 K": [3.4, 3.4, 3.4, 3.6], "600 K": [3.7, 3.7, 3.7, 3.8], "900 K": [3.8, 3.8, 3.8, 3.9]}, "seebeck_mass_in_electron_masses": {"300 K": [7.5, 7.5, 7.6, 8.1], "600 K": [8.2, 8.2, 8.2, 8.3], "900 K": [7.7, 7.7, 7.7, 7.6]}, "highest_power_factor_over_relaxation_time_1e10_W_per_m_K2_s": {"300 K": 25, "600 K": 53, "900 K": 68}, "doping_at_that_power_factor_per_cm3": {"300 K": 1e+21, "600 K": 1e+21, "900 K": 1e+21}, "seebeck_coefficient_at_that_power_factor_microvolt_per_K": {"300 K": 181, "600 K": 265, "900 K": 306}, "gap_of_these_bands_eV": 2.27}, "ground_state": {"method": "r²SCAN", "program": "dft", "energy_above_hull_meV_per_atom": 4, "magnetic_order": "none"}, "notes_on_the_results": {"notes": ["The bands are r²SCAN's, corrected by a fit to HSE06's own levels at 54 k-points. Near the edges the fit misses a point that is left out of it by about 4 meV, on average.", "The bands have a gap of 2.27 eV, against a gap of 1.00 eV in r²SCAN with spin–orbit coupling.", "Within 0.3 eV of their top, the valence bands have maxima at the zone-boundary point k = (0, 0, 1) (one valley), at the zone-boundary point k = (0.5, 0.5, 0) (2 valleys, 0.03 eV lower), at the zone-boundary point k = (0, 0, 1) (one valley, 0.11 eV lower), at a point near k = (0.39, 0.47, 0) (2 valleys, 0.16 eV lower) and further off at other points. Here k is in the reciprocal axes of the conventional cell. Valleys with a barrier of under 15 meV between them count as one.", "The highest power factor is sought among the dopings of 10¹⁷ to 10²¹ per cm³ that give the coefficient the carriers' own sign, and leave the Fermi level within 0.5 eV of the gap. At 300, 600 and 900 K it is still rising at one of those limits.", "The remaining notes are on the crystal's structure and ground state.", "In our tests on compounds of Rh, Ir, Pd, Pt or Au with oxygen or a halogen, so narrow a gap in r²SCAN was typically 45 to 65% narrower than HSE06's, which may itself be too wide."]}, "run_times": {"this_property": ["r²SCAN+SOC single point with band energies, 6 runs (10 atoms, 4×4×4 k-mesh): from 9 s (bands at 26 k-points) to 21 s (bands at 104 k-points) on 16 vCPUs (AMD EPYC), summing to 89 s.", "r²SCAN+SOC single point with band energies, 2 runs (10 atoms, 4×4×4 k-mesh): 14 s (bands at 6 k-points) and 14 s (bands at 8 k-points) on 4 vCPUs (AMD EPYC).", "Gaussian-process model of a hybrid's correction to the bands, 3 runs: 2 to 3 s each on 4 vCPUs, summing to 7 s.", "HSE06+SOC single point with band energies, 2 runs (10 atoms, 3×3×3 k-mesh, light settings): 47 s (bands at 20 k-points) and 58 s (bands at 28 k-points) on 16 vCPUs (AMD EPYC).", "BoltzTraP2, band interpolation and Boltzmann transport (10 atoms, 10 bands, 485 irreducible k-points): 8 s on 4 vCPUs (Intel Xeon).", "BoltzTraP2, band interpolation and search for valleys (10 atoms, 10 bands, 485 irreducible k-points): 4 s on 4 vCPUs (Intel Xeon).", "Together these used 55 vCPU-minutes."]}}